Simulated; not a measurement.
{"formula": "Cs3Bi2I6Cl3", "space_group": "P-3m1", "property": "relaxed structure and ground state", "method": {"name": "vdW-DF2", "program": "VASP 6.6.1", "in_general": "The crystal is relaxed with density functional theory in VASP, a plane-wave PAW code, using vdW-DF2, a nonlocal van der Waals functional, with spin. DFT starts from a learned potential's guess (PET-MAD or PET-OMat) where that lies near the starting structure, and from the starting structure too where the guess goes far. A few collinear magnetic orders are tried wherever a moment survives, and the relaxation keeps the starting symmetry unless such an order lowers it. All this is at 0 K, for perfectly ordered crystals, without zero-point energy, spin–orbit coupling or a Hubbard U. VASP gives the energies, forces and stresses, and our own optimiser moves the atoms and the cell, with the stress corrected for the finite cutoff.", "caveats": ["Spin–orbit coupling, which is left out, may narrow this gap. In our tests on 266 insulators with bismuth, pooled over methods from PBE and r²SCAN to hybrids and G₀W₀, it took 0.45 eV off the gap in the median, and up to 1.7."]}, "structure": {"cell": {"a": 8.514, "c": 10.309}, "sites": [["Cs", "1a", 0, 0, 0], ["Cs", "2d", "1/3", "2/3", 0.3017], ["Bi", "2d", "1/3", "2/3", 0.8323], ["I", "6i", 0.1626, 0.8374, 0.6706], ["Cl", "3e", 0.5, 0, 0]], "relaxed_in": "vdW-DF2", "starting_structure": "a calculated one, made by putting other elements into a structure from the Materials Project or the Crystallography Open Database and relaxing it with the learned potential PET-OMat", "before_relaxation": {"space_group": "P-3m1", "cell": {"a": 8.418, "c": 10.367}, "sites": [["Cs", "1a", 0, 0, 0], ["Cs", "2d", "1/3", "2/3", 0.3162], ["Bi", "2d", "1/3", "2/3", 0.8423], ["I", "6i", 0.1659, 0.8341, 0.679], ["Cl", "3e", 0.5, 0, 0]]}}, "values": {"volume_Å3_per_atom": 46.23, "density_g_per_cm3": 4.32, "formation_energy_eV_per_atom": -1.252, "band_gap_eV": 1.78, "least_direct_gap_eV": 1.83, "magnetic_order": "none"}, "notes_on_the_results": {"notes": ["Relaxed Cs₃Bi₂I₆Cl₃: space group P-3m1, 14 atoms in the primitive cell, 46.23 Å³ per atom, 4.32 g/cm³", "Neighbours: Cs1 has 6 I at 4.16 Å and 6 Cl at 4.26 Å [CsI₆Cl₆ cuboctahedron]. Cs2 has 3 Cl at 3.96 Å and 9 I (6 at 4.27 and 3 at 4.56 Å) [CsCl₃I₉ cuboctahedron]. Bi has 3 Cl at 3.01 Å and 3 I at 3.02 Å. I has 1 Bi at 3.02 Å and 4 Cs (1 at 4.16, 2 at 4.27 and 1 at 4.56 Å). Cl has 2 Bi at 3.01 Å (180° apart) and 4 Cs (2 at 3.96 and 2 at 4.26 Å).", "Formation energy: −1.252 eV per atom, from bcc Cs (space group Im-3m), rhombohedral Bi (space group R-3m), solid I₂ (space group Cmce) and Cl₂ molecules.", "Magnetism: no moments survive from a start with parallel spins.", "Band gap (vdW-DF2): 1.78 eV, indirect, from A to Γ. The least direct gap is 1.83 eV, at Γ. Spin–orbit coupling, which is left out, may narrow this gap. In our tests on 266 insulators with bismuth, pooled over methods from PBE and r²SCAN to hybrids and G₀W₀, it took 0.45 eV off the gap in the median, and up to 1.7."]}, "run_times": {"this_calculation": ["The learned potential PET-MAD, first guess at the structure, which DFT may not use (14 atoms): 13 s on 4 vCPUs (Intel Xeon).", "VASP, vdW-DF2 single point (14 atoms, 9 k-points, spin-polarised, light settings): 64 s on 16 vCPUs (AMD EPYC).", "The learned potential PET-OMat, finite-difference Hessian to precondition DFT's relaxation, 2 runs (14 atoms): 10 s each on 4 vCPUs (AMD EPYC).", "VASP, vdW-DF2 relaxation, 2 runs (14 atoms): 5.1 min (9 k-points, 5 steps) and 5.6 min (36 k-points, 3 steps) on 16 vCPUs.", "VASP, vdW-DF2 single point with band energies (14 atoms, 18 k-points, bands at 44 k-points): 4.7 min on 16 vCPUs (Intel Xeon).", "Together these used 4.4 vCPU-hours."]}}